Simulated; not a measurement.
{"formula": "AgMn2S4", "space_group": "Fd-3m", "property": "magnetic moments under pressure", "method": {"name": "r²SCAN, from cells of slightly less and more volume with the shape and atoms relaxed, at 0 K", "program": "dft", "known_error": "In our tests of r²SCAN on three strongly magnetic metals, the net moment's fall with pressure was within 12% of the measured one in two of them, but three times too small in YFe₂, and in 29 crystals whose d ln m/d ln V was 1 or more, another meta-GGA found no magnetic order in half, and typically differed by a factor of two in the rest."}, "notes": ["The remaining notes are on the crystal's structure and ground state.", "Without a U, r²SCAN can turn an insulating sulfide or selenide with moments into a metal, as r²SCAN did GaV₄S₈ in our tests, though most such metals had no gap in HSE06 either.", "r²SCAN can give a metal moments that are too large, or that the real one lacks, and can choose the wrong order."], "values": {"log_moment_slope_with_log_volume": 0.75, "hydrostatic_bulk_modulus_GPa": 79.1}, "structure": {"origin_choice": 2, "cell": {"a": 10.205}, "sites": [["Ag", "8a", 0.125, 0.125, 0.125], ["Mn", "16d", 0.5, 0.5, 0.5], ["S", "32e", 0.2636, 0.2636, 0.2636]], "relaxed_in": "r²SCAN", "starting_structure": "a calculated one from the Alexandria database"}, "ground_state": {"method": "r²SCAN", "program": "dft", "energy_above_hull_meV_per_atom": 0, "magnetic_order": "ferromagnetic"}, "notes_on_the_results": {"notes": ["With 2% less and more volume (steps of 0.02 in ln V), and the shape and atoms relaxed, in the same magnetic order, the pressure changes by +1.66 and −1.50 GPa, which is a bulk modulus of 79.1 GPa.", "The integral of the spin density's size, which is 1.21 μB per atom, changes by −1.50% when squeezed and by +1.50% when stretched, so d ln m/d ln V is 0.75. The net moment doesn't change."]}, "run_times": {"this_property": ["r²SCAN relaxation in a fixed cell, 3 runs (14 atoms, 7×7×7 k-mesh, spin-polarised): from 12 s (2 steps) to 17 s (3 steps) on 16 vCPUs (AMD EPYC), summing to 43 s."]}}